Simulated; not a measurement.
{"formula": "Ga3Al2P3S3", "space_group": "Pmm2", "property": "refractive index and optical absorption", "method": {"name": "r²SCAN by independent particles, moved to HSE06's gap, without excitons, local fields, phonons or spin–orbit coupling", "program": "dft", "known_error": "In our tests on 54 crystals with direct gaps over 1.2 eV, it missed the refractive index measured below the gap by 3% on average, while Abbe numbers were about a quarter too high, and absorption near the edge was often only half the measured."}, "notes": ["The onsets share the error of HSE06's gap. In our tests on 150 semiconductors to which it gave 1 to 4 eV, HSE06 missed the measured gap by 0.3 eV on average, and was up to about 1 eV too narrow in ionic ones.", "The remaining notes are on the crystal's structure and ground state.", "The gap in r²SCAN is typically 20 to 30% too narrow, by our tests."], "values": {"refractive_index_at_long_wavelengths": 2.56, "electronic_permittivity": 6.56, "refractive_index_at_589_nm": 2.72, "refractive_index_at_589_nm_by_polarisation": {"along a": 2.73, "along b": 2.7, "along c": 2.73}, "birefringence_at_long_wavelengths": 0.02, "birefringence_at_589_nm": 0.032, "abbe_number": null, "onset_of_direct_absorption_at_1_per_μm_eV": 3.33, "onset_above_band_gap_eV": 0.66, "onset_of_direct_absorption_at_10_per_μm_eV": 4.02, "direct_absorption_at_589_nm_per_μm": 0, "efficiency_of_an_ideal_solar_cell_0.5_μm_thick_by_direct_absorption_percent": 1.9}, "structure": {"cell": {"a": 3.784, "b": 11.364, "c": 5.423}, "sites": [["Ga", "1a", 0, 0, 0], ["Ga", "2h", 0.5, 0.1678, 0.492], ["Al", "2g", 0, 0.344, 0.9824], ["P", "1c", 0.5, 0, 0.7445], ["P", "2g", 0, 0.1737, 0.2393], ["S", "1b", 0, 0.5, 0.2175], ["S", "2h", 0.5, 0.3362, 0.7348]], "relaxed_in": "r²SCAN", "starting_structure": "a calculated one, made by putting other elements into a structure from the Materials Project or the Crystallography Open Database and relaxing it with the learned potential PET-OMat"}, "ground_state": {"method": "r²SCAN", "program": "dft", "energy_above_hull_meV_per_atom": 37, "magnetic_order": "none"}, "notes_on_the_results": {"notes": ["Every transition is moved up by 0.45 eV, which makes the least direct gap 2.74 eV, as in HSE06. The band gap in HSE06 is 2.67 eV, and without phonons nothing is absorbed between the two.", "The transition across r²SCAN's least direct gap, at Γ, is forbidden or nearly so: its Kane energy 2|p|²/m is under 0.01 eV. The first transition at that point whose mean Kane energy is 1 eV or more lies 0.63 eV higher.", "Direct absorption that is under 1 per μm, but can still matter in a thick piece, begins at the least direct gap of 2.74 eV.", "Some polarisation reaches 1 per μm at 3.24 eV, and at 3.74 eV all of them do, a spread of 0.50 eV. By axis, it is first reached at 3.24 eV along a, 3.74 eV along b and 3.63 eV along c.", "Up to 10 eV, the mean ε₂, smoothed, has a peak of 15 at 5.9 eV.", "The mean index rises by 0.1287 from 656 to 486 nm, for an Abbe number of 13.4, which doesn't count, since the crystal absorbs at or near those wavelengths.", "Sunlight (AM1.5G) offers 4.3 mA/cm² above the band gap of 2.67 eV, of which a film 500 nm thick on a mirror, with no reflection at its front, absorbs 0.9 by direct transitions. With only the radiative loss of a perfect absorber with that gap, a film's efficiency would be 1.9%."]}, "run_times": {"this_property": ["HSE06 single point with band energies (11 atoms, 36 k-points, bands at 7 k-points): 21 s on 16 vCPUs (AMD EPYC).", "r²SCAN single point with independent-particle optics, 2 runs (11 atoms, 72 k-points): 16 s (1 k-point for the optics, 19 empty bands) and 2.3 min (45 empty bands) on 4 vCPUs (AMD EPYC).", "Together these used 16 vCPU-minutes."]}}